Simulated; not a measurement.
{"step": "CH2CH(O)CHCH* → CH2CH(O)CHC* + H*", "face": "Ir(111)", "about": "Part of a network of reactions for the thermal atomic layer deposition of Ir on itself. The slab was cut from the crystal at rev-vdW-DF2's lattice (a = 3.859 Å), and is 11.1 Å thick, with its lowest 67% of atoms held. In rev-vdW-DF2's tests of this slab with Cl, CO and an adatom, a finer k-mesh than the energies' moved an energy of adsorption by up to 0.02 eV (1.0%), a wider cell (where the site was the same) by 0.05 eV (2.3%), and more held layers by 0.06 eV (2.9%), where the percentages are of those energies' mean size.", "method": "Plane-wave PAW DFT in our DFT code. rev-vdW-DF2 made the structures and vibrations, from starts that learned potentials proposed, and r²SCAN+rVV10, optB88-vdW and RPBE are single points on those structures. optB88-vdW is close kin to rev-vdW-DF2, so their agreement shows little, and RPBE has no dispersion, so it binds large fragments too weakly. A star marks what is adsorbed. Each fragment is alone in its cell on a clean face, where a film that grows is crowded and rough. Energies are electronic, with no zero-point energy unless they say so. The slab is Ir96, with its lowest 64 atoms held, in a cell of 1.03 nm² by 27.5 Å, with a dipole correction. Its k-mesh is 2×2 shifted for structures and 3×3 shifted for energies, which are extrapolated from a Gaussian smearing of 0.2 eV. Each energy had a search for lower electronic states. rev-vdW-DF2's also tested for a magnet, and the other methods have spin only where it found one. Wavenumbers are with the slab held still, so by the reduced mass the stretch of a bond to one of its atoms is too low, by up to about half where that atom is much the lighter. Reactants and products are each at their lowest found, and apart, from runs that aren't among those timed here. Atoms count as bonded within 1.22 times the sum of their covalent radii plus 0.1 Å, and hollows of different stacking aren't told apart.", "search": "The learned potential PET-MAD began 18 scans and 40 guesses with the bonds half made, and refined the lowest, which it also tried at 24 other places. Another learned potential climbed from 32 copies of the lowest tops. DFT tried 3 of the lowest paths, and a lower one may exist. Moves between sites and conformers are taken to be faster than the step. One calculator jumped between all these structures, which is the likely cause of any warning on its trajectory's energy.", "known_errors": ["Against 15 barriers of small molecules on Ru, Rh, Ir and NiAl, derived from measurements (three are those of functionals that match molecular beams, one of them RPBE), the mean absolute error was 0.41 eV (46% of the mean size) in rev-vdW-DF2, 0.50 (55%) in r²SCAN+rVV10, 0.35 (39%) in optB88-vdW and 0.16 (18%) in RPBE. On average rev-vdW-DF2 put the 7 from the gas 0.56 eV (77%) too low, the 5 splittings on the surface 0.29 eV (31%) too low and the 3 recombinations 0.28 eV (22%) too high. In rev-vdW-DF2, 29 differences between them of over 0.2 eV (0.87 on average) were 58% off, and 86% had the right sign. So rev-vdW-DF2 missed our pass mark (0.2 eV and 25%, with differences under 50% off and 85% right in sign). RPBE met it. Trends between faces are barely tested. No measured case had a halogen, a precursor or a large ligand, or was on Mo or a silicide.", "A random 162 steps were searched again on PET-MAD alone, about three times as hard and from another seed. In rev-vdW-DF2 its top was over 0.1 eV lower (about 14% of a typical barrier) in 24, and that much higher in 11. Only 10 of the lower ones were converged saddles that lead to the products, and those were at most 0.5 eV lower.", "As a test of the program alone, VASP made r²SCAN+rVV10 single points on the same structures for 1099 steps of smaller fragments without spin. Its barriers differed from our DFT code's by a mean 0.004 eV (0.6% of their mean size), and by at most 0.03."], "outcome": "The top is a saddle that was converged on DFT's forces, with a negative curvature along its mode. DFT relaxations from its two sides gave the structures before and after it. Those could stop at 0.05 eV/Å, so either may be a shelf and no true minimum.", "top_above_the_reactants_eV": {"rev-vdW-DF2": 0.15, "r²SCAN+rVV10": 0.11, "optB88-vdW": 0.21, "RPBE": 0.17, "range": "0.10 eV, 62% of their mean size (0.10 eV without RPBE)"}, "reaction_energy_eV": {"rev-vdW-DF2": -0.38, "r²SCAN+rVV10": -0.44, "optB88-vdW": -0.36, "RPBE": -0.37, "range": "0.08 eV, 21% of their mean size (0.08 eV without RPBE)", "signs": "agree"}, "rates": {"about": "By transition-state theory, at kT/h over the highest in free energy of the top and the two sides, with no tunnelling, diffusion or count of equivalent paths. Where two fragments meet, a constant is per site, and is to be multiplied by both coverages. The adsorbate's atoms vibrate harmonically on a rigid slab, with imaginary modes and those under 50 cm⁻¹ raised to that, which understates the entropy of what is loosely bound.", "°C": [200, 300, 400], "forward": {"rev-vdW-DF2_zero_point_change_to_the_top_eV": -0.11, "rev-vdW-DF2_prefactor_over_the_top_at_300_°C_per_s": "6.3e+12", "log10_rate_constant_per_s": {"rev-vdW-DF2": [12.3, 12.4, 12.5], "r²SCAN+rVV10": [12.8, 12.8, 12.9], "optB88-vdW": [11.7, 11.9, 12.1], "RPBE": [12.1, 12.2, 12.4], "range": [1.1, 0.9, 0.8], "range_without_RPBE": [1.1, 0.9, 0.8]}}, "backward": {"rev-vdW-DF2_zero_point_change_to_the_top_eV": -0.02, "rev-vdW-DF2_prefactor_over_the_top_at_300_°C_per_s": "5.7e+12", "log10_rate_constant_per_s": {"rev-vdW-DF2": [7.3, 8.3, 9.0], "r²SCAN+rVV10": [7.2, 8.2, 8.9], "optB88-vdW": [6.9, 8.0, 8.7], "RPBE": [7.2, 8.2, 8.9], "range": [0.4, 0.3, 0.3], "range_without_RPBE": [0.4, 0.3, 0.3]}}}, "in_rev-vdW-DF2": {"apart": {"CH2CH(O)CHCH*": "C to 2 Ir; C to 1 Ir (×2); O to 1 Ir", "CH2CH(O)CHC*": "C to 3 Ir; C to 1 Ir (×2); O to 1 Ir", "H*": "H to 1 Ir"}, "along_the_path": {"before": {"eV_against_the_top_on_the_structures_mesh": -0.12, "parting_C1–H2_Å": 1.13, "bonded": "C to 3 Ir; C to 1 Ir (×2); O to 1 Ir"}, "top": {"eV_against_the_top_on_the_structures_mesh": 0.0, "parting_C1–H2_Å": 1.43, "bonded": "C to 3 Ir; H to 1 Ir; C to 1 Ir (×2); O to 1 Ir"}, "after": {"eV_against_the_top_on_the_structures_mesh": -0.5, "parting_C1–H2_Å": 2.44, "bonded": "C to 3 Ir; H to 1 Ir; C to 1 Ir (×2); O to 1 Ir"}}, "at_the_top": {"bonds_to_the_slab_Å": {"C1–Ir(s)": [2.0, 2.1, 2.16], "H2–Ir(s)": [1.71], "C3–Ir(s)": [2.15], "C7–Ir(s)": [2.13], "O10–Ir(s)": [1.98]}, "own_bonds_Å": {"C1–C3": 1.44, "C3–C5": 1.54, "C5–C7": 1.54, "C5–O10": 1.4}, "bader_charge_e": -0.75, "bader_charges_e": {"C1": -0.34, "C3": -0.07, "C5": 0.57, "C7": -0.12, "O10": -0.92}, "work_function_eV": {"clean": 5.75, "with_it": 5.11}, "d_band_centre_of_the_bonded_atoms_when_clean_eV": -2.13, "largest_move_of_a_slab_atom_Å": 0.14, "wavenumbers_cm-1": "684i 157 191 243 391 411 432 473 485 546 586 624 715 728 830 876 914 985 1069 1099 1166 1204 1247 1299 1376 1805 2834 2938 2997 3019", "structure_Å": "C1 0.00 0.00 1.37; H2 -1.16 -0.73 1.79; C3 0.03 1.24 2.12; H4 -0.85 1.48 2.72; C5 1.30 1.98 2.56; H6 1.39 1.87 3.67; C7 1.16 3.49 2.23; H8 0.23 3.89 2.65; H9 2.02 4.02 2.67; O10 2.48 1.46 2.03; Ir(s) -1.55 -0.84 0.14; Ir(s) 1.25 -0.88 0.08; Ir(s) -0.23 1.59 0.01; Ir(s) 1.19 3.90 0.14; Ir(s) 2.62 1.51 0.06"}}, "run_times": ["a search for a fragment's poses with the learned potential PET-MAD (106 atoms): 585 s on 16 vCPUs (AMD EPYC).", "a search for a step's saddles with the learned potential PET-MAD (106 atoms): 1,217 s on 16 vCPUs (Intel Xeon).", "rev-vdW-DF2 search for a saddle and its ends in our DFT code, with the learned potential PET-MAD choosing the steps (106 atoms): 1,019 s on 16 vCPUs (AMD EPYC).", "rev-vdW-DF2 relaxation of a slab in our DFT code (96 atoms): 58 s on 16 vCPUs (AMD EPYC).", "rev-vdW-DF2 single point on a slab in our DFT code, with a search for lower electronic states, 3 runs (96 to 106 atoms): 30 to 519 s each on 16 vCPUs (AMD EPYC).", "r²SCAN+rVV10 single point on a slab in our DFT code, with a search for lower electronic states, 2 runs (96 to 106 atoms): 206 to 555 s each on 16 vCPUs (AMD EPYC, Intel Xeon).", "optB88-vdW single point on a slab in our DFT code, with a search for lower electronic states, 2 runs (96 to 106 atoms): 52 to 72 s each on 16 vCPUs (AMD EPYC).", "RPBE single point on a slab in our DFT code, with a search for lower electronic states, 2 runs (96 to 106 atoms): 39 to 58 s each on 16 vCPUs (AMD EPYC).", "searches for saddles and their ends with a learned potential, and not DFT (106 atoms): 7 s on one shared H100.", "rev-vdW-DF2 force constants of an adsorbate by finite differences in our DFT code, 2 runs (106 atoms): 1,480 to 2,388 s each on 16 vCPUs (Intel Xeon)."]}